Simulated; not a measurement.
{"formula": "MnSb3(PO4)4", "space_group": "Pm", "property": "electric field gradients and quadrupole couplings", "method": {"name": "r²SCAN+U (U = 1.7 eV on Mn)", "program": "dft", "known_error": "In our tests on 74 crystals, none a known magnet or with a U, 83 quadrupole couplings lay typically 10% from the measured ones, but small ones can be far off, and in four salts with nearly degenerate d orbitals Fe's Mössbauer splittings were mostly 1.6 to 3 times too large."}, "notes": ["The gradients are for atoms at rest. Vzz is the tensor's principal value of largest size. A coupling is the size of eQVzz/h, for the isotope's tabulated quadrupole moment Q (Stone, IAEA, INDC(NDS)-0833, 2021). A site's number counts its element's sites in the structure's order.", "Spin–orbit coupling is left out, which can move the gradients at and beside Sb. In our tests it moved some heavy elements' by next to nothing, and Bi's in Bi₂Se₃ by over half.", "The gradients are those of the magnetic state, whose order, uneven filling of the orbitals or slight distortion can give a site a gradient or an asymmetry that the structure's symmetry forbids. Where it makes a site's atoms differ, the largest is given. An NQR line leaves out the hyperfine field of that order, which would split it.", "The remaining notes are on the crystal's structure and ground state.", "r²SCAN+U can choose the wrong magnetic order, or give one to a crystal that really has none."], "caution": "Some of these results are doubtful; see the notes after them.", "structure": {"cell": {"a": 4.99, "b": 6.553, "c": 9.837, "beta": 96.66}, "sites": [["Mn", "1a", 0.2093, 0, -0.0147], ["Sb", "1a", 0.2293, 0, 0.4391], ["Sb", "1b", 0.7554, 0.5, 0.1106], ["Sb", "1b", 0.83, 0.5, 0.5962], ["P", "1a", 0.7671, 0, 0.1753], ["P", "1a", 0.8493, 0, 0.6865], ["P", "1b", 0.192, 0.5, 0.8948], ["P", "1b", 0.2351, 0.5, 0.3786], ["O", "1a", 0.1235, 0, 0.6253], ["O", "1a", 0.4584, 0, 0.1541], ["O", "1a", 0.8482, 0, 0.3325], ["O", "1a", 0.9189, 0, 0.8411], ["O", "1b", 0.1789, 0.5, 0.7369], ["O", "1b", 0.1381, 0.5, 0.2265], ["O", "1b", 0.5407, 0.5, 0.3957], ["O", "1b", 0.893, 0.5, 0.9278], ["O", "2c", 0.1117, 0.3208, 0.4561], ["O", "2c", 0.3354, 0.306, 0.9538], ["O", "2c", 0.8924, 0.1823, 0.1075], ["O", "2c", 0.6833, 0.1876, 0.6346]], "relaxed_in": "r²SCAN+U (U = 1.7 eV on Mn)", "starting_structure": "a calculated one from the Materials Project"}, "values": {"sites": {"Mn": {"Vzz_1e21_V_per_m2": -3.79, "asymmetry": 0.76, "isotope": "55Mn", "quadrupole_coupling_size_MHz": 30.3, "highest_NQR_line_MHz": 8.33}, "Sb1": {"Vzz_1e21_V_per_m2": -34.5, "asymmetry": 0.11, "Vzz_axis": "at 39° to its shortest bond (to O)", "isotope": "121Sb", "quadrupole_coupling_size_MHz": 453, "highest_NQR_line_MHz": 135}, "Sb2": {"Vzz_1e21_V_per_m2": -29.5, "asymmetry": 0.16, "Vzz_axis": "at 32° to its shortest bond (to O)", "isotope": "121Sb", "quadrupole_coupling_size_MHz": 388, "highest_NQR_line_MHz": 116}, "Sb3": {"Vzz_1e21_V_per_m2": 16.4, "asymmetry": 0.26, "Vzz_axis": "at 88° to its shortest bond (to O)", "isotope": "121Sb", "quadrupole_coupling_size_MHz": 216, "highest_NQR_line_MHz": 63.9}, "P1": {"Vzz_1e21_V_per_m2": 1.03, "asymmetry": 0.35}, "P2": {"Vzz_1e21_V_per_m2": 2.5, "asymmetry": 0.38}, "P3": {"Vzz_1e21_V_per_m2": 2.12, "asymmetry": 0.9}, "P4": {"Vzz_1e21_V_per_m2": 2.42, "asymmetry": 0.88}, "O1": {"Vzz_1e21_V_per_m2": 11.8, "asymmetry": 0.52, "isotope": "17O", "quadrupole_coupling_size_MHz": 7.32, "highest_NQR_line_MHz": 2.1}, "O2": {"Vzz_1e21_V_per_m2": 9.29, "asymmetry": 0.54, "isotope": "17O", "quadrupole_coupling_size_MHz": 5.75, "highest_NQR_line_MHz": 1.64}, "O3": {"Vzz_1e21_V_per_m2": 11.1, "asymmetry": 0.6, "isotope": "17O", "quadrupole_coupling_size_MHz": 6.89, "highest_NQR_line_MHz": 1.95}, "O4": {"Vzz_1e21_V_per_m2": 10.5, "asymmetry": 0.33, "isotope": "17O", "quadrupole_coupling_size_MHz": 6.48, "highest_NQR_line_MHz": 1.91}, "O5": {"Vzz_1e21_V_per_m2": 9.9, "asymmetry": 0.58, "isotope": "17O", "quadrupole_coupling_size_MHz": 6.13, "highest_NQR_line_MHz": 1.74}, "O6": {"Vzz_1e21_V_per_m2": 10.6, "asymmetry": 0.41, "isotope": "17O", "quadrupole_coupling_size_MHz": 6.55, "highest_NQR_line_MHz": 1.9}, "O7": {"Vzz_1e21_V_per_m2": 8.83, "asymmetry": 0.23, "isotope": "17O", "quadrupole_coupling_size_MHz": 5.47, "highest_NQR_line_MHz": 1.62}, "O8": {"Vzz_1e21_V_per_m2": 11.3, "asymmetry": 0.75, "isotope": "17O", "quadrupole_coupling_size_MHz": 6.97, "highest_NQR_line_MHz": 1.92}, "O9": {"Vzz_1e21_V_per_m2": -9.3, "asymmetry": 0.63, "isotope": "17O", "quadrupole_coupling_size_MHz": 5.76, "highest_NQR_line_MHz": 1.62}, "O10": {"Vzz_1e21_V_per_m2": 9.96, "asymmetry": 0.59, "isotope": "17O", "quadrupole_coupling_size_MHz": 6.16, "highest_NQR_line_MHz": 1.75}, "O11": {"Vzz_1e21_V_per_m2": 8.29, "asymmetry": 0.95, "isotope": "17O", "quadrupole_coupling_size_MHz": 5.13, "highest_NQR_line_MHz": 1.37}, "O12": {"Vzz_1e21_V_per_m2": 9.06, "asymmetry": 0.57, "isotope": "17O", "quadrupole_coupling_size_MHz": 5.61, "highest_NQR_line_MHz": 1.59}}}, "ground_state": {"method": "r²SCAN+U", "program": "dft", "energy_above_hull_meV_per_atom": 86, "magnetic_order": "ferromagnetic", "kind_of_order_is_decided_in_this_method": false}, "notes_on_the_results": {"notes": ["By Löwdin's projections, Sb1's p orbital along the axis of Vzz holds 0.75 electrons, and the two across it 0.47 each on average; Sb2's p orbital along the axis of Vzz holds 0.70 electrons, and the two across it 0.48 each on average; Sb3's p orbital along the axis of Vzz holds 0.44 electrons, and the two across it 0.52 each on average. These counts move charge from anions to cations, so they compare only between sites with like neighbours, and to about 0.03 electron. In our tests such counts followed large changes of a gradient, but not always those of about 10%.", "At Mn, P1, P2, P3, P4, O1, O2, O3, O4, O5, O6, O7, O8, O9, O10, O11 and O12, a coarser mesh of k-points may change the gradient by up to a quarter, or by 0.04 × 10²¹ V/m² where it is small.", "Where the asymmetry is near 1, Vzz's sign and axis say little.", "The remaining notes are on the crystal's structure and ground state.", "The crystal's relaxation moved far from the starting structure.", "The magnetic order is undecided, since the lowest states are too close to rank with confidence.", "The electrons with a U may settle in several states, and this is the lowest that a search found in this cell.", "The ground state's Fermi level lies about 0.3 eV below a gap of about 2.8 eV, with 1 hole between them for every 24 atoms. A functional without exact exchange, or a high symmetry, can spread out a carrier that the real crystal traps.", "The crystal comes out as a metal with its U, which suits insulators: a U favours moments, and an order of charges or orbitals that would open a gap can be missed."]}, "run_times": {"this_property": ["r²SCAN+U single point with electric field gradients, 2 runs (24 atoms, spin-polarised): 2.5 min (288 k-points) and 4.7 min (600 k-points) on 16 vCPUs (AMD EPYC).", "r²SCAN+U single point (24 atoms, 288 k-points, spin-polarised): 3.1 min on 16 vCPUs (AMD EPYC).", "Together these used 2.7 vCPU-hours."]}}